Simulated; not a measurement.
{"formula": "Sr2GaSbO6", "space_group": "Fm-3m", "property": "surface energy and band edges", "of": {"face": "(1 0 0)", "terminations": ["GaSbO4, with Sr2O2 at 1.97 Å beneath it as cut", "Sr2O2, with GaSbO4 at 1.97 Å beneath it as cut"]}, "method": {"name": "r²SCAN on a slab, with HSE06 for the band edges that are marked so", "program": "dft", "known_error": "In our tests on ten faces, ionisation energies were on average 0.4 eV off in HSE06 and 0.8 in r²SCAN, and up to 1.1 and 1.7 too low (MgO), and seven faces' affinities 0.3 and 0.4 eV off on average, and up to 0.9 and 1.2; the surface energy is untested."}, "notes": ["The band edges are the crystal's own, and leave out the face's states in the gap, which either side may hold.", "The cut breaks 25.8 Sr–O (2.78 Å), 3.2 Ga–O (1.97 Å) and 3.2 Sb–O (1.97 Å) bonds per nm², for the two new faces together.", "The slab's two sides differ, so its energy and stress are their means, and any pair of numbers is in the order of the terminations.", "The slab is bare and stoichiometric. A learned potential (PET-OMat) chose its cut and starting positions, from which r²SCAN relaxed it, with its middle held. A reconstruction may have been missed.", "The values leave out spin–orbit coupling.", "The remaining notes are on the crystal's structure and ground state.", "A real form can lie above another if it is made at high pressure or temperature. DFT can also misrank two forms, as r²SCAN puts rutile above anatase, and hcp Co above bcc.", "The gap in r²SCAN is typically 20 to 30% too narrow, by our tests."], "caution": "Some of these results are doubtful; see the notes after them.", "structure": {"cell": {"a": 7.875}, "sites": [["Sr", "8c", 0.25, 0.25, 0.25], ["Ga", "4a", 0, 0, 0], ["Sb", "4b", 0.5, 0.5, 0.5], ["O", "24e", 0.2501, 0, 0]], "relaxed_in": "r²SCAN", "starting_structure": "a calculated one from the Materials Project", "slab": {"atoms": 50, "thickness_A": 19.7, "surface_cell": {"a": 5.57, "b": 5.57, "gamma": 90.0}}}, "values": {"mean_surface_energy_J_per_m2": 1.32, "ionisation_energy_eV": [6.1, 4.32], "electron_affinity_eV": [4.16, 2.38], "ionisation_energy_hse06_eV": [6.7, 5.08], "electron_affinity_hse06_eV": [3.74, 2.12], "filled_surface_states_above_valence_top_eV": 0.35, "empty_surface_states_below_conduction_bottom_eV": 0.91, "mean_tensile_surface_stress_averaged_over_directions_N_per_m": 2.1, "outer_atoms_move_out_from_slab_middle_A": [{"Ga": -0.07, "Sb": -0.04, "O": -0.03}, {"O": 0.02, "Sr": -0.19}]}, "ground_state": {"method": "r²SCAN", "program": "dft", "energy_above_hull_meV_per_atom": 6, "magnetic_order": "none"}, "notes_on_the_results": {"notes": ["Relaxed in a learned potential, the crystal itself gains a little by distorting, which may have lowered this surface energy by up to 0.10 J/m².", "The remaining notes are on the crystal's structure and ground state.", "The crystal lies 6 meV per atom above another structure of this formula, one from the Materials Project in space group I4/m."]}, "run_times": {"this_property": ["The learned potential PET-OMat, first guess at the structure, which DFT may not use (10 atoms): 8 s on 4 vCPUs (Intel Xeon).", "The learned potential PET-OMat, screening and relaxations of candidate slabs, 3 runs (at most 128 atoms): from 49 s (1 face) to 3.6 min (8 faces) on 16 vCPUs, summing to 7.0 min.", "r²SCAN single point, 8 runs: from 8 s (10 atoms, 112 k-points) to 52 s (50 atoms, 16 k-points, cell with vacuum) on 4 vCPUs (AMD EPYC), summing to 3.5 min.", "r²SCAN single point, 6 runs (cell with vacuum): from 13 s (60 atoms, 6 k-points) to 39 s (100 atoms, 12 k-points) on 16 vCPUs (AMD EPYC), summing to 2.1 min.", "r²SCAN relaxation in a fixed cell (30 atoms, 9 k-points, cell with vacuum, 6 steps): 32 s on 4 vCPUs (AMD EPYC).", "r²SCAN relaxation in a fixed cell, 5 runs (cell with vacuum): from 20 s (50 atoms, 16 k-points, 5 steps) to 35 s (100 atoms, 6 k-points, 9 steps) on 16 vCPUs (AMD EPYC), summing to 2.1 min.", "r²SCAN single point with band energies, 3 runs (cell with vacuum): from 43 s (50 atoms, 36 k-points, bands at 17 k-points) to 96 s (100 atoms, 12 k-points, bands at 18 k-points) on 16 vCPUs (AMD EPYC), summing to 3.1 min.", "r²SCAN single point with band energies (10 atoms, 4×4×4 k-mesh, bands at 1 k-point): 5 s on 4 vCPUs (AMD EPYC).", "HSE06 single point (10 atoms, 4×4×4 k-mesh): 6 s on 16 vCPUs (AMD EPYC).", "HSE06 single point, 3 runs (cell with vacuum): from 27 s (30 atoms, 9 k-points) to 74 s (60 atoms, 6 k-points) on 16 vCPUs (AMD EPYC), summing to 2.5 min.", "Together these used 4.8 vCPU-hours.", "These runs were for 3 cuts of its faces together."]}}